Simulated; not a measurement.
{"formula": "Rb3MgH5", "space_group": "I4/mcm", "property": "effective masses", "method": {"name": "r²SCAN without spin–orbit coupling or phonons, as the bare bands' conductivity masses, averaged over each edge's carriers at 300 K", "program": "The DFT code and BoltzTraP2 26.3.1", "known_error": "In our tests against HSE06 with spin–orbit coupling, r²SCAN's mean masses were 8% off for the electrons of 12 semiconductors and 13% off for the holes of nine, which were mostly too light."}, "notes": ["A carrier's mass is the harmonic mean over directions.", "The distance to the next band is the least at one k-point, among the states within 0.1 eV of the edge.", "Coordinates of k are in the reciprocal axes of the conventional cell.", "The remaining notes are on the crystal's structure and ground state.", "The gap in r²SCAN is typically 20 to 30% too narrow, by our tests."], "structure": {"cell": {"a": 7.886, "c": 12.295}, "sites": [["Rb", "4a", 0, 0, 0.25], ["Rb", "8h", 0.1795, 0.6795, 0], ["Mg", "4b", 0, 0.5, 0.25], ["H", "4c", 0, 0, 0], ["H", "16l", 0.1308, 0.6308, 0.3418]], "relaxed_in": "r²SCAN", "starting_structure": "a calculated one from the Materials Project"}, "values": {"electron_mass_mₑ": 0.81, "electron_masses_by_direction_mₑ": {"in the ab plane": 1.0, "along c": 0.57}, "electron_density_of_states_mass_mₑ": 1.9, "effective_density_of_conduction_states_at_300_K_per_cm3": 6.8e+19, "conduction_bottom_at": "near k = (0.33, 0, 0)", "distance_to_the_next_conduction_band_eV": 0.02, "hole_mass_mₑ": 1.4, "hole_masses_by_direction_mₑ": {"in the ab plane": 1.5, "along c": 1.3}, "hole_density_of_states_mass_mₑ": 1.3, "effective_density_of_valence_states_at_300_K_per_cm3": 3.9e+19, "valence_top_at": "Γ", "distance_to_the_next_valence_band_eV": 0.63}, "ground_state": {"method": "r²SCAN", "program": "dft", "energy_above_hull_meV_per_atom": 15, "magnetic_order": "none"}, "notes_on_the_results": {"notes": ["The remaining notes are on the crystal's structure and ground state.", "The crystal's relaxation began in space group P4/ncc with 36 atoms in the primitive cell, and ended within 0.03 Å of the higher symmetry of space group I4/mcm."]}, "run_times": {"this_property": ["r²SCAN single point with band energies, 2 runs (18 atoms, 3×3×3 k-mesh): 6 s (bands at 1 k-point) and 11 s (bands at 22 k-points) on 4 vCPUs (AMD EPYC).", "r²SCAN single point with band energies, 5 runs (18 atoms, 3×3×3 k-mesh): from 8 s (bands at 47 k-points) to 16 s (bands at 320 k-points) on 16 vCPUs (AMD EPYC), summing to 58 s.", "BoltzTraP2, band interpolation and Boltzmann transport (18 atoms, 7 bands, 386 irreducible k-points): 8 s on 4 vCPUs (AMD EPYC).", "Together these used 17 vCPU-minutes."]}}